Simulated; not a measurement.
{"formula": "Sc2HfTe4", "space_group": "C2/m", "property": "electric field gradients and quadrupole couplings", "method": {"name": "r²SCAN+rVV10", "program": "dft", "known_error": "In our tests on 74 crystals, 83 quadrupole couplings of various elements lay typically 10% from the measured ones, and within 25% four times in five, though small ones can be far off."}, "notes": ["The gradients are for atoms at rest. Vzz is the tensor's principal value of largest size. A coupling is the size of eQVzz/h, for the isotope's tabulated quadrupole moment Q (Stone, IAEA, INDC(NDS)-0833, 2021). A site's number counts its element's sites in the structure's order.", "Spin–orbit coupling is left out, which can move the gradients at and beside Hf and Te. In our tests it moved some heavy elements' by next to nothing, and Bi's in Bi₂Se₃ by over half."], "caution": "Some of these results are doubtful; see the notes after them.", "structure": {"cell": {"a": 14.907, "b": 4.108, "c": 7.251, "beta": 118.76}, "sites": [["Sc", "4i", 0.2484, 0, 0.2252], ["Hf", "2a", 0, 0, 0], ["Te", "4i", 0.1154, 0, 0.7773], ["Te", "4i", 0.3747, 0, 0.7019]], "relaxed_in": "r²SCAN+rVV10", "starting_structure": "a calculated one from the Alexandria database"}, "values": {"sites": {"Sc": {"Vzz_1e21_V_per_m2": -2.44, "asymmetry": 0.01, "Vzz_axis": "at 58° to its shortest bond (to Te)", "isotope": "45Sc", "quadrupole_coupling_size_MHz": 13.0, "highest_NQR_line_MHz": 2.79}, "Hf": {"Vzz_1e21_V_per_m2": -18.5, "asymmetry": 0.83, "isotope": "177Hf", "quadrupole_coupling_size_MHz": 1507, "highest_NQR_line_MHz": 299}, "Te1": {"Vzz_1e21_V_per_m2": 5.04, "asymmetry": 0.88}, "Te2": {"Vzz_1e21_V_per_m2": -7.62, "asymmetry": 0.08}}}, "ground_state": {"method": "r²SCAN+rVV10", "program": "dft", "energy_above_hull_meV_per_atom": 24, "magnetic_order": "none"}, "notes_on_the_results": {"notes": ["At Hf, Te1 and Te2, a coarser mesh of k-points may change the gradient by up to a quarter, or by 0.04 × 10²¹ V/m² where it is small.", "Where the asymmetry is near 1, Vzz's sign and axis say little."]}, "run_times": {"this_property": ["r²SCAN+rVV10 single point with electric field gradients, 2 runs (7 atoms): 22 s (1,125 k-points) and 39 s (2,304 k-points) on 16 vCPUs (AMD EPYC)."]}}